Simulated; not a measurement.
{"formula": "ScN", "space_group": "Fm-3m", "property": "a calculation that gave no result", "of": "the cohesive energy", "method": {"name": "diffusion Monte Carlo on cohesion, starting from the crystal as relaxed in r²SCAN", "program": "Quantum ESPRESSO 7.5", "in_general": "Fixed-node diffusion Monte Carlo on LDA's orbitals with ccECP pseudopotentials, extrapolated from two supercells and two time steps, without vibrations or spin–orbit coupling. In our tests this set-up missed twelve simple crystals' measurements without zero-point energy (Goldzak et al., 2022) by 0.05 eV per atom on average and 0.12 at most. r²SCAN's average was 0.06. This set-up missed some compounds of Ti or later groups' metals by up to 0.8. Quantum ESPRESSO gives the crystal's orbitals and size corrections, and QMCPACK its energy. The free atoms are QMCPACK's on PySCF's orbitals, or PySCF's alone for H, Li, Be, Na and Mg. Our own scripts extrapolate the energies."}, "notes": ["Its times may leave out other runs that it had begun."], "structure": {"cell": {"a": 4.498}, "sites": [["Sc", "4a", 0, 0, 0], ["N", "4b", 0.5, 0.5, 0.5]], "relaxed_in": "r²SCAN", "starting_structure": "a measured one from the Crystallography Open Database"}, "notes_on_the_results": {"notes": ["The calculation failed on ScN in Fm-3m. It has almost no gap in LDA, whose orbitals this tool takes, and the tool is set up only for a clear one."]}, "run_times": {"this_calculation": ["Quantum ESPRESSO, LDA ground states without and with the KZK finite-size correction (2 atoms, 640 k-points, 400 Ry cutoff): 49 s on 16 vCPUs (AMD EPYC)."]}}